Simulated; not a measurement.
{"formula": "Zr4N3S", "space_group": "P6_3/mmc", "property": "relaxed structure and formation energy", "method": {"name": "r²SCAN", "program": "dft", "known_error": "On compounds other than oxides and halides in our tests, it missed measured formation enthalpies by 0.06 eV per atom and volumes by 1.6% on average. Its competing phases and elements may have used any of our builds. Put on one zero, their energies agreed within 0.13 meV per atom in nine of ten, but about one magnetic run in fifty ended in another state."}, "notes": ["A learned potential took the relaxation's first steps, and DFT finished it. No distortion of lower symmetry was looked for, except any that an order of spins or orbitals brings, so the crystal may be unstable against one.", "The hull is built from a list of measured and predicted phases of these elements, in the same method. Most of those were relaxed by a learned potential and then loosely by DFT, which in a few left the potential's cell as it was.", "In our tests the cohesive energies of 22 transition metals missed by 0.4 eV per atom on average, and a compound carries its elements' errors in proportion.", "The states at the Fermi level are averaged over about 0.1 eV.", "A label such as Zr1 counts that element's sites, in the structure's order.", "The formation energy is relative to ω-Zr (lower in r²SCAN than its usual form), N₂ molecules and orthorhombic S₈.", "Our list of phases has no other structure of this formula, so none was compared."], "structure": {"cell": {"a": 3.309, "c": 22.656}, "sites": [["Zr", "4e", 0, 0, 0.1693], ["Zr", "4f", "1/3", "2/3", 0.0595], ["N", "2a", 0, 0, 0], ["N", "4f", "1/3", "2/3", 0.6133], ["S", "2c", "1/3", "2/3", 0.25]], "relaxed_in": "r²SCAN", "before_relaxation": {"source": "a calculated one from the Open Quantum Materials Database", "space_group": "P6_3/mmc", "cell": {"a": 3.308, "c": 22.876}, "sites": [["Zr", "4e", 0, 0, 0.1697], ["Zr", "4f", "1/3", "2/3", 0.0594], ["N", "2a", 0, 0, 0], ["N", "4f", "1/3", "2/3", 0.6141], ["S", "2c", "1/3", "2/3", 0.25]]}}, "values": {"formation_energy_eV_per_atom": -1.867, "energy_above_hull_meV_per_atom": 63, "cohesive_energy_eV_per_atom": 6.88, "band_gap_eV": 0.0, "states_at_fermi_level_per_eV_per_atom": 0.31, "unenhanced_sommerfeld_coefficient_mJ_per_K2_per_mol_of_atoms": 0.74, "density_g_per_cm3": 6.79, "volume_Å3_per_atom": 13.42, "magnetic_order": "none", "dimensions_of_bonding": 3, "is_polar": false, "nearest_neighbours_Å": {"Zr–N": 2.27, "Zr–S": 2.64}, "neighbours": {"Zr1": "3 N at 2.29 Å, 3 S at 2.64 Å and 10 Zr (3 at 3.14, 6 at 3.31 and 1 at 3.66 Å) [ZrN₃S₃ octahedron, angles 77 to 95°]", "Zr2": "6 N (3 at 2.27 and 3 at 2.34 Å) and 12 Zr (3 at 3.14, 3 at 3.30 and 6 at 3.31 Å) [ZrN₆ octahedron]", "N1": "6 Zr at 2.34 Å", "N2": "6 Zr (3 at 2.27 and 3 at 2.29 Å)", "S": "6 Zr at 2.64 Å"}, "lowest_mixture_of_other_formulas": [{"formula": "ZrN", "space_group": "P6_3/mmc", "share_of_atoms": 0.75, "formation_energy_eV_per_atom": -1.953, "structure_is_from": "our own calculations"}, {"formula": "ZrS", "space_group": "P-6m2", "share_of_atoms": 0.25, "formation_energy_eV_per_atom": -1.859, "structure_is_by_analogy": true}], "energy_above_that_mixture_meV_per_atom": 63}, "notes_on_the_results": {"notes": ["Through its 3 N and 3 S, Zr1 shares a face with 1 Zr, edges with 9 Zr, and corners with 9 Zr (Zr–N/S–Zr 138 to 179°). Through its 6 N, Zr2 shares edges with 12 Zr, and corners with 6 Zr (Zr–N–Zr 179 to 180°).", "The ZrN in the mixture lies 16 meV per atom below a measured form, which is in space group Fm-3m (COD 1538058).", "No lower state came from starting with parallel spins."]}, "run_times": {"relaxation_and_ground_state": ["The learned potential PET-MAD, first guess at the structure, which DFT may not use (16 atoms): 15 s on 4 vCPUs (Intel Xeon).", "r²SCAN single point, 5 runs (16 atoms): from 10 s (49 k-points, spin-polarised) to 31 s (675 k-points) on 4 vCPUs, summing to 98 s.", "r²SCAN relaxation (16 atoms, 242 k-points, 6 steps): 10 s on 16 vCPUs (AMD EPYC).", "r²SCAN single point with band energies (16 atoms, 288 k-points, bands at 106 k-points): 12 s on 16 vCPUs (AMD EPYC).", "Together these used 13 vCPU-minutes."]}}